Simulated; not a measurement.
{"material": "amorphous Si₄₆H₃₅N₁₉ at 1.956 g/cm³", "nominal_atomic_percent": {"H": 35.0, "N": 19.0, "Si": 46.0}, "how_its_cells_were_made": "Learned potentials (NEPs) cooled 6 melts of about 132 atoms (starting temperature 2900 to 3200 K) at 6.5 to 100 K/ps, at the stated density. Of several coolings of each, the amorphous one of lowest energy was annealed by the learned potential PET-MAD. The amorphous ones were 2 from NEP89 and 4 from the NEP fitted to PBEsol. VASP, in r²SCAN+rVV10 without spin, then relaxed each glass's atoms at 0 K. Springs hindered gas molecules from forming while it was hot. The density is an input. So fast a quench leaves far more dangling bonds than a real film has, and the composition may really crystallise or unmix.", "cell": "Number 3 of 6. One cell's values scatter about the glass's.", "atoms_in_the_cell": {"H": 47, "N": 25, "Si": 61}, "structure": {"method": "A learned potential's quench, last relaxed in r²SCAN+rVV10 by our DFT code.", "cubic_cell_side_angstrom": 12.146, "positions_angstrom": {"H": [[3.34, 1.2, 9.56], [10.18, 6.42, 9.08], [6.94, 7.41, 11.64], [5.98, 7.89, 1.56], [0.57, 4.23, 7.99], [0.0, 0.98, 11.66], [3.75, 9.5, 2.36], [3.98, 1.28, 2.05], [0.65, 6.84, 11.93], [4.36, 1.16, 4.5], [10.78, 3.0, 11.13], [8.13, 5.16, 9.81], [8.86, 5.81, 5.28], [7.58, 10.23, 0.3], [2.46, 7.07, 4.47], [10.68, 3.42, 6.44], [2.66, 7.29, 0.82], [11.17, 6.2, 2.31], [0.99, 3.42, 10.23], [4.42, 7.82, 10.37], [1.61, 7.6, 2.68], [4.08, 3.16, 9.83], [6.88, 11.3, 2.59], [5.06, 9.85, 11.93], [5.9, 1.98, 3.03], [7.53, 5.11, 7.5], [10.17, 0.81, 9.91], [2.27, 9.58, 5.09], [4.44, 9.88, 9.59], [9.81, 4.92, 0.06], [5.58, 8.29, 7.69], [10.16, 8.84, 9.13], [5.95, 11.18, 4.81], [9.09, 7.76, 11.77], [1.94, 7.43, 7.63], [6.06, 2.82, 10.08], [3.67, 7.24, 2.13], [7.31, 4.09, 11.93], [10.27, 4.24, 8.69], [5.33, 12.08, 0.57], [8.83, 5.99, 1.58], [0.41, 3.31, 5.36], [0.12, 7.19, 9.16], [8.28, 2.16, 10.75], [3.61, 8.6, 7.78], [4.89, 8.43, 5.08], [7.92, 9.17, 10.38]], "N": [[4.84, 6.06, 6.22], [3.99, 5.32, 11.22], [9.93, 7.78, 6.75], [3.5, 6.89, 1.2], [9.66, 7.91, 3.96], [1.16, 5.06, 3.39], [2.77, 11.62, 3.53], [12.13, 4.14, 0.9], [7.9, 7.5, 8.59], [3.01, 5.19, 8.59], [2.28, 2.44, 3.67], [6.12, 6.48, 3.76], [1.73, 3.75, 10.83], [7.83, 5.93, 1.69], [7.29, 7.83, 5.87], [2.73, 2.72, 7.41], [5.41, 4.93, 1.47], [5.64, 5.9, 9.02], [3.89, 4.79, 3.75], [11.76, 1.82, 3.42], [6.43, 6.54, 11.52], [2.09, 5.12, 5.96], [12.07, 7.07, 5.06], [2.75, 4.04, 1.3], [11.48, 9.54, 5.15]], "Si": [[2.52, 4.03, 3.01], [3.76, 4.89, 5.46], [9.61, 7.63, 8.44], [7.2, 10.85, 7.82], [9.79, 0.01, 1.44], [11.8, 0.3, 2.54], [8.96, 0.05, 7.16], [5.06, 6.5, 10.54], [0.84, 2.12, 4.6], [8.9, 7.29, 5.43], [3.87, 5.28, 0.77], [7.96, 2.14, 7.6], [10.08, 3.1, 7.76], [10.69, 0.95, 8.52], [0.06, 8.15, 0.2], [10.33, 10.71, 11.84], [3.81, 11.64, 6.98], [10.54, 3.64, 0.3], [8.76, 8.71, 2.7], [8.97, 2.21, 1.39], [0.7, 0.19, 5.89], [7.03, 8.51, 7.47], [8.7, 2.21, 3.85], [5.53, 4.94, 3.19], [3.48, 9.9, 8.47], [8.11, 10.48, 11.06], [11.55, 8.22, 6.31], [0.81, 8.79, 2.3], [10.6, 3.07, 3.14], [4.77, 11.27, 11.58], [7.17, 1.88, 9.78], [3.38, 1.1, 3.39], [11.35, 11.21, 4.66], [2.71, 1.19, 8.21], [11.37, 8.26, 3.95], [0.54, 10.16, 11.26], [1.34, 6.14, 4.77], [6.99, 7.26, 2.45], [1.22, 10.17, 9.04], [2.4, 11.37, 0.08], [7.34, 5.86, 8.78], [6.18, 2.04, 6.1], [9.93, 8.54, 0.58], [6.55, 2.94, 3.97], [5.75, 7.22, 5.27], [3.19, 4.31, 10.1], [1.46, 3.38, 0.36], [0.74, 8.1, 8.15], [1.96, 4.32, 7.49], [4.64, 5.28, 7.81], [1.03, 1.04, 0.61], [4.36, 3.19, 6.88], [0.65, 0.12, 8.18], [6.81, 5.27, 0.49], [2.59, 10.44, 2.25], [8.31, 11.01, 2.91], [2.46, 11.06, 5.17], [9.18, 0.02, 4.76], [5.92, 11.84, 6.15], [6.51, 11.79, 9.94], [11.88, 4.89, 2.45]]}}, "density": {"method": "It's an input.", "g_per_cm3": 1.96}, "pressure": {"method": "The static pressure at that density, in r²SCAN+rVV10 by our DFT code.", "known_error": "It was within 1.5 GPa of VASP's in 19 films. It depends on the quench, and isn't a prediction of a deposited film's stress.", "gpa": 1.2}, "thermal_conductivity": {"method": "Calculated by the harmonic theory of Allen and Feldman, in r²SCAN+rVV10 without spin, by our plane-wave PAW DFT code. That relaxed the cell's atoms again at its volume, to 0.003 eV/Å, and found its force constants by perturbation theory, at 500 eV and the k-point (¼, ¼, ¼). They were interpolated to 4×4×4 wavevectors, with the long-ranged forces of the Born charges. A mode's diffusivity sums its couplings to the others by the heat flux, and we gave that sum's delta function a Gaussian's standard deviation of 1.3 meV, which is four spacings of the lower half of the modes. The modes have Bose–Einstein statistics, and the structure is frozen at every temperature. Anharmonicity, the long free paths of sound waves, any electrons' heat and a film's interfaces are left out.", "known_error": "It failed its check, and can read far too low. For 17 films of silicon nitride, silicon and carbon at room temperature, it gave a median 0.7 of the measured value, and 0.4 to 1.0 for eight in ten. It told them apart no better than one constant does. Hydrogenated silicon came out at a third of the measured value, and a bulk diamond-like carbon at under a tenth. Three carbon films read 0.8 to 1.5 at room temperature, and 0.4 to 0.9 at 100 K.", "at_300_k_w_per_m_k": 0.544, "along_x_y_and_z_at_300_k_w_per_m_k": [0.589, 0.438, 0.607], "by_temperature_w_per_m_k": {"100 K": 0.294, "150 K": 0.395, "200 K": 0.463, "250 K": 0.511, "300 K": 0.544, "400 K": 0.588, "500 K": 0.614, "600 K": 0.63}}, "dielectric_response": {"method": "Perturbation theory in r²SCAN+rVV10 by our DFT code, on a shifted 2×2×2 mesh, with the ions' part from the harmonic modes at Γ. One soft mode can dominate that part in a cell.", "known_error": "These weren't checked against measurements, and defect levels in a quenched cell's gap can inflate them. In 16 cells the electronic constant was a median 7% above that of a method in VASP, and the static one 11%.", "electronic_dielectric_constant": 5.66, "static_dielectric_constant": 7.5, "mean_born_charges_e": {"H": -0.4, "N": -2.57, "Si": 1.36}}, "run_times": ["r²SCAN+rVV10 relaxation, perturbation theory with a field and Allen–Feldman sums in our DFT code (133 atoms): 2,212 s on 16 vCPUs (AMD EPYC)."]}